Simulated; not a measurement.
{"formula": "ThRh3", "space_group": "Pm-3m", "property": "relaxed structure and formation energy", "method": {"name": "r²SCAN", "program": "our DFT code", "known_error": "On alloys and other crystals with few anions or none in our tests, it missed measured formation enthalpies by 0.05 eV per atom and volumes by 1.5% on average. Its competing phases and elements may have used one too. Put on one zero, their energies agreed within 0.13 meV per atom in nine of ten, but about one magnetic run in fifty ended in another state."}, "notes": ["A learned potential took the relaxation's first steps, and DFT finished it. No distortion of lower symmetry was looked for, except any that an order of spins or orbitals brings, so the crystal may be unstable against one.", "The values with spin–orbit coupling rest on a further run, with no atom moved. All the others leave it out. In our tests on ThN and ThTe, the coupling raised the formation energy by 0.01 eV per atom in our DFT code, but by 0.06 and 0.03 in VASP.", "The hull is built from a list of measured and predicted phases of these elements, in the same method. Most of those were relaxed by a learned potential and then loosely by DFT, which in a few left the potential's cell as it was.", "In our tests the cohesive energies of 22 transition metals missed by 0.4 eV per atom on average, and a compound carries its elements' errors in proportion.", "In our tests the cohesive energies of Th to Cm missed by up to 1 eV per atom.", "The states at the Fermi level are averaged over about 0.1 eV.", "The formation energy is relative to fcc Th and fcc Rh.", "Thorium has no stable isotope, so this crystal is radioactive."], "caution": "Some of these results are doubtful; see the notes after them.", "structure": {"cell": {"a": 4.103}, "sites": [["Th", "1a", 0, 0, 0], ["Rh", "3c", 0, 0.5, 0.5]], "relaxed_in": "r²SCAN", "before_relaxation": {"source": "a measured one from the Crystallography Open Database", "space_group": "Pm-3m", "cell": {"a": 4.146}, "sites": [["Th", "1a", 0, 0, 0], ["Rh", "3c", 0, 0.5, 0.5]]}}, "values": {"formation_energy_eV_per_atom": -0.734, "energy_above_hull_meV_per_atom": 0, "cohesive_energy_eV_per_atom": 6.3, "band_gap_eV": 0.0, "states_at_fermi_level_per_eV_per_atom": 0.77, "unenhanced_sommerfeld_coefficient_mJ_per_K2_per_mol_of_atoms": 1.82, "density_g_per_cm3": 13.0, "volume_Å3_per_atom": 17.26, "magnetic_order": "none", "formation_energy_with_spin_orbit_eV_per_atom": -0.744, "band_gap_with_spin_orbit_eV": 0.0, "states_at_fermi_level_with_spin_orbit_per_eV_per_atom": 0.77, "dimensions_of_bonding": 3, "is_polar": false, "nearest_neighbours_Å": {"Th–Rh": 2.9}, "neighbours": {"Th": "12 Rh at 2.90 Å [cuboctahedron]", "Rh": "4 Th at 2.90 Å and 8 Rh at 2.90 Å [cuboctahedron]"}, "lowest_mixture_of_other_formulas": [{"formula": "Th2Rh7", "space_group": "P6_3/mmc", "share_of_atoms": 0.562, "formation_energy_eV_per_atom": -0.621, "structure_is_by_analogy": true}, {"formula": "Th2Rh5", "space_group": "Cmmm", "share_of_atoms": 0.438, "formation_energy_eV_per_atom": -0.774, "structure_is_by_analogy": true}], "energy_above_that_mixture_meV_per_atom": -46}, "measured": ["Measured at an unlisted temperature: a = 4.146 Å (Murabayashi and Kleykamp, Journal of the Less-Common Metals 39, 235, 1975; COD 1522560). The relaxed volume is 3.1% smaller.", "The measured enthalpy of formation is −0.625 ± 0.029 eV per atom, by direct synthesis calorimetry, taken here to be of the form with space group Pm-3m (Wang et al., Journal of Alloys and Compounds, 2000).", "A measured enthalpy of formation is usually for about 298 K, and from the elements in their standard states. It includes zero-point motion and the heat that the compound and its elements take up from 0 K, which a calculated formation energy leaves out.", "Measured: band gap 0 eV (AuCu3 type, metallic, no gap).", "Measured: formation enthalpy -321.7 kJ/mol (cubic, 298 K).", "Measured: volume 18.17 Å³/atom (diffraction).", "Measured: volume 17.82 Å³/atom (diffraction)."], "notes_on_the_results": {"notes": ["Learned potentials relaxed some other structures of this formula and put them higher, and DFT didn't calculate them, so one may still be lower. The nearest are in space groups R-3m and P6_3/mmc, and are estimated to lie about 40 and 40 meV per atom higher.", "The relaxed crystal is itself among the listed phases, one from the Materials Project, and the Materials Project or the COD lists a sample in its space group.", "No lower state came from starting with parallel or opposed spins. The first, coarse run had moments, which died in the relaxation."]}, "run_times": {"relaxation_and_ground_state": ["Our DFT code, r²SCAN single point, 10 runs: from 4 s (4 atoms, 432 k-points, light settings) to 34 s (8 atoms, 216 k-points, spin-polarised, light settings) on 4 vCPUs, summing to 1.8 min.", "Our DFT code, r²SCAN relaxation, 3 runs (4 atoms): from 12 s (9×9×9 k-mesh, spin-polarised, 5 steps) to 14 s (3,456 k-points, 3 steps) on 4 vCPUs (AMD EPYC), summing to 38 s.", "Our DFT code, r²SCAN single point with band energies (4 atoms, 686 k-points, bands at 140 k-points): 7 s on 4 vCPUs (AMD EPYC).", "Our DFT code, r²SCAN single point with density of states (4 atoms, 2,048 k-points): 6 s on 4 vCPUs (AMD EPYC).", "Our DFT code, r²SCAN+SOC single point with density of states (4 atoms, 2,048 k-points): 9 s on 16 vCPUs (AMD EPYC).", "Together these used 13 vCPU-minutes."]}}